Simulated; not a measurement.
{"formula": "MnPd6In", "space_group": "I4mm", "property": "magnetic moments under pressure", "method": {"name": "r²SCAN, from cells of slightly less and more volume with the shape and atoms relaxed, at 0 K", "program": "dft", "known_error": "In our tests of r²SCAN on three strongly magnetic metals, the net moment's fall with pressure was within 12% of the measured one in two of them, but three times too small in YFe₂, and in 29 crystals whose d ln m/d ln V was 1 or more, another meta-GGA found no magnetic order in half, and typically differed by a factor of two in the rest."}, "notes": ["The remaining notes are on the crystal's structure and ground state.", "r²SCAN can give a metal moments that are too large, or that the real one lacks, and can choose the wrong order."], "caution": "The crystal's structure or ground state is in some doubt; see the notes after the results.", "structure": {"cell": {"a": 3.974, "c": 15.637}, "sites": [["Mn", "2a", 0, 0, 0], ["Pd", "2a", 0, 0, 0.2499], ["Pd", "2a", 0, 0, 0.5017], ["Pd", "4b", 0, 0.5, 0.1229], ["Pd", "4b", 0, 0.5, 0.3791], ["In", "2a", 0, 0, 0.7519]], "relaxed_in": "r²SCAN", "starting_structure": "a calculated one from the Open Quantum Materials Database"}, "values": {"log_moment_slope_with_log_volume": 0.22, "hydrostatic_bulk_modulus_GPa": 161}, "ground_state": {"method": "r²SCAN", "program": "dft", "energy_above_hull_meV_per_atom": 11, "magnetic_order": "antiferromagnetic", "kind_of_order_is_decided_in_this_method": false}, "notes_on_the_results": {"notes": ["With 2% less and more volume (steps of 0.02 in ln V), and the shape and atoms relaxed, in the same magnetic order, the pressure changes by +3.38 and −3.04 GPa, which is a bulk modulus of 161 GPa. Each 1% of volume changes a by 0.34% and c by 0.31%.", "The integral of the spin density's size, which is 0.65 μB per atom, changes by −0.46% when squeezed and by +0.43% when stretched, so d ln m/d ln V is 0.22.", "The remaining notes are on the crystal's structure and ground state.", "The magnetic order is undecided, since the lowest states are too close to rank with confidence."]}, "run_times": {"this_property": ["r²SCAN relaxation in a fixed cell, 7 runs (16 atoms, 392 k-points, spin-polarised): from 41 s (3 steps) to 68 s (2 steps) on 16 vCPUs (Intel Xeon), summing to 6.2 min."]}}